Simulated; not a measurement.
{"formula": "CsDyCdSe3", "space_group": "Cmcm", "property": "the gap in a hybrid made for molecules, with unscreened exchange at long range", "method": {"name": "a long-range corrected hybrid, starting from the crystal as relaxed in r²SCAN+rVV10", "program": "dft", "settings": {"hybrid": "CAM-B3LYP"}, "run_in": "CAM-B3LYP", "as_run": ["The DFT code calculated the crystal as relaxed in r²SCAN+rVV10, with no atom moved, in CAM-B3LYP, which has 19% exact exchange at short range and 65% at long range, with parameters fitted to molecules."], "in_general": "CAM-B3LYP (Yanai et al., 2004) and LC-ωPBE (Vydrov and Scuseria, 2006) lack a crystal's screening. Spin–orbit coupling and zero-point motion are left out. Allowing for those, in our tests CAM-B3LYP's gaps were 1 to 3 eV too wide in semiconductors and main-group oxides, and LC-ωPBE's 4 to 5, reaching 5 and 7 with partly filled d shells. CAM-B3LYP was within about 1 eV in alkali halides and alkaline-earth fluorides. The DFT code gives the levels and the moments. Our own scripts find the band edges, taking levels between the k-mesh's points from a like hybrid of shorter range.", "caveats": ["The 4f electrons of Dy are held in the core, so these bands lack their levels, some of which may really lie inside a gap.", "Our PAW files hold the 4f electrons of Dy in the core, as those of a trivalent ion, so its 4f moments and levels are left out unless a method treats that shell by name."]}, "notes": ["The DFT code calculated the crystal as relaxed in r²SCAN+rVV10, with no atom moved, in CAM-B3LYP, which has 19% exact exchange at short range and 65% at long range, with parameters fitted to molecules.", "The 4f electrons of Dy are held in the core, so these bands lack their levels, some of which may really lie inside a gap."], "values": {"band_gap_by_CAM-B3LYP_in_eV": 5.7}, "structure": {"cell": {"a": 4.239, "b": 15.825, "c": 11.058}, "sites": [["Cs", "4c", 0, 0.257, 0.25], ["Dy", "4a", 0, 0, 0], ["Cd", "4c", 0, 0.543, 0.25], ["Se", "4c", 0, 0.9407, 0.25], ["Se", "8f", 0, 0.3792, 0.5439]], "relaxed_in": "r²SCAN+rVV10", "starting_structure": "a measured one from the Crystallography Open Database"}, "notes_on_the_results": {"notes": ["Band gap (CAM-B3LYP): 5.70 eV, direct, at Γ. r²SCAN+rVV10's own gap is 2.63 eV, from Γ to the zone-boundary point k = (0, 1, 0), and its least direct gap is 2.66 eV. Here k is in the reciprocal axes of the conventional cell."]}, "run_times": {"this_calculation": ["CAM-B3LYP single point (12 atoms, 24 k-points): 80 s on 16 vCPUs (Intel Xeon).", "The DFT code, double-range-separated hybrid single point with band energies (12 atoms, 24 k-points, bands at 3 k-points): 2.0 min on 16 vCPUs (AMD EPYC).", "Together these used 53 vCPU-minutes."]}}